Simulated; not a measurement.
{"formula": "CrRh2Ir5", "space_group": "I4/mmm", "property": "magnetic ordering temperature, exchange couplings and magnons", "method": {"name": "r²SCAN linear response, with a classical Monte Carlo", "program": "The DFT code and UppASD 6.0.2"}, "notes": ["The spins are turned slightly, with all the electrons free to relax, and the energy is mapped on E = −Σ J e·e over pairs of unit vectors, so a positive J favours parallel spins.", "The Curie–Weiss temperature is much rougher than an ordering temperature, and can have the wrong sign where couplings compete.", "A coupling's neighbours are the number of such pairs that an atom of its first site has, on average.", "An element's sites are numbered as they come in the structure.", "The values leave out spin–orbit coupling.", "The remaining notes are on the crystal's structure and ground state.", "r²SCAN puts the magnetic metals Cr, Fe and Co too low in energy beside many of their compounds, so one that has been made can seem unstable, most of all where that element is among its competing phases.", "r²SCAN can give a metal moments that are too large, or that the real one lacks, and can choose the wrong order."], "caution": "Some of these results are doubtful; see the notes after them.", "values": {"curie_temperature_K": 559, "mean_field_temperature_K": 702, "curie_weiss_temperature_K": 702, "model_keeps_the_order": true, "magnon_bandwidth_meV": 245, "mean_spins_by_hirshfeld_partitioning_μB": {"Cr": 2.21}, "chief_couplings": [{"pair": "Cr–Cr", "distance_Å": 3.81, "neighbours": 4, "J_meV": 12.1}, {"pair": "Cr–Cr", "distance_Å": 5.39, "neighbours": 4, "J_meV": 24.5}, {"pair": "Cr–Cr", "distance_Å": 7.62, "neighbours": 4, "J_meV": 1.7}, {"pair": "Cr–Cr", "distance_Å": 8.11, "neighbours": 8, "J_meV": 0.49}, {"pair": "Cr–Cr", "distance_Å": 8.52, "neighbours": 8, "J_meV": 0.5}, {"pair": "Cr–Cr", "distance_Å": 9.73, "neighbours": 16, "J_meV": 1.9}]}, "structure": {"cell": {"a": 3.809, "c": 15.294}, "sites": [["Cr", "2a", 0, 0, 0], ["Rh", "4e", 0, 0, 0.2513], ["Ir", "2b", 0, 0, 0.5], ["Ir", "8g", 0, 0.5, 0.1233]], "relaxed_in": "r²SCAN", "starting_structure": "a calculated one from the Alexandria database"}, "ground_state": {"method": "r²SCAN", "program": "dft", "energy_above_hull_meV_per_atom": 11, "magnetic_order": "ferromagnetic"}, "notes_on_the_results": {"notes": ["In this calculation it is a metal. The moments on Rh (0.17 μB), Ir1 (0.18 μB) and Ir2 (0.15 μB) count as induced, and not as spins. Induced moments are by Hirshfeld's partitioning. The spins of Cr are given the atoms' own moments, by Hirshfeld's partitioning, since the DFT code's figure for the moment that turns with each is much smaller, or of the other sign. The magnons depend on that choice, and are rough.", "All of one atom's couplings add up to: Cr +181 meV. The model fades them out between 12 and 24 Å, and each sum is of the faded ones, though the chief couplings are given whole.", "In the model this order is stable against every small turn, so no spiral, canting or other order lies lower.", "The magnons are from linear spin-wave theory without anisotropy, and the stiffness D of ħω = Dq² is 1810 meV Å², the geometric mean of three principal values that run from 1600 to 1900. That is an exchange stiffness A of 7.1 pJ/m. The stiffness is for the crystal's own net moment, which is 0.49 times the sum of the model's spins. With the two so far apart, neither stiffness is given as a value. The higher magnons would be broadened by the electrons' spin flips.", "The response is on a k-mesh of 1,125 points, with a smearing of 0.1 eV.", "A metal's distant couplings converge slowly. In our test on 142 metals of up to 16 atoms, by the force theorem, a k-mesh 1.5 times as fine, with the couplings faded out by 36 Å, changed the mean-field temperature by a median 1%. It changed those stiffnesses and magnon speeds that we would give as values by a median 3%, and one in ten by over 14%, and it reversed the order's stability against small turns in 9 of the metals."]}, "run_times": {"this_property": ["r²SCAN single point (8 atoms, 147 k-points, spin-polarised, light settings): 7 s on 4 vCPUs (AMD EPYC).", "r²SCAN single point with exchange couplings (8 atoms, 1,125 k-points, spin-polarised): 8.2 min on 8 vCPUs (Intel Xeon).", "UppASD, classical Heisenberg Monte Carlo temperature scan with the model's ground state and spin waves (1 spin and 253 couplings per cell, supercells of some thousands of spins): 5.2 min on 2 vCPUs (AMD EPYC).", "Together these used 76 vCPU-minutes."]}}